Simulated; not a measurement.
{"formula": "Zr6VAs2", "space_group": "P-62m", "property": "a calculation that gave no result", "of": {"calculation": "a calculation of field gradients", "settings": {"element": "As", "spin_orbit": false}}, "method": {"name": "a calculation of field gradients, for the crystal as relaxed in r²SCAN", "program": "dft"}, "caution": "The crystal's structure or ground state is in some doubt; see the notes after the results.", "structure": {"cell": {"a": 7.455, "c": 3.739}, "sites": [["Zr", "3f", 0.4144, 0, 0], ["Zr", "3g", 0.7502, 0, 0.5], ["V", "1a", 0, 0, 0], ["As", "2d", "1/3", "2/3", 0.5]], "relaxed_in": "r²SCAN", "starting_structure": "a calculated one from the Open Quantum Materials Database"}, "ground_state": {"method": "r²SCAN", "program": "dft", "energy_above_hull_meV_per_atom": 84, "magnetic_order": "antiferromagnetic", "kind_of_order_is_decided_in_this_method": false}, "notes_on_the_results": {"notes": ["The electrons settled in another state when they were calculated again.", "The remaining notes are on the crystal's structure and ground state.", "The magnetic order is undecided, since the lowest states are too close to rank with confidence. DFT often gives a metal weak moments that the real one lacks, so this one's may not be real."]}, "run_times": {"this_calculation": ["r²SCAN single point with electric field gradients, 3 runs (18 atoms, 576 k-points, spin-polarised): 4.7 to 5.3 min each on 16 vCPUs (Intel Xeon), summing to 15 min."]}}